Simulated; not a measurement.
{"formula": "LaAu2Ge", "space_group": "P6_3/mmc", "property": "relaxed structure and formation energy", "method": {"name": "r²SCAN", "program": "dft", "known_error": "On alloys and other crystals with few anions or none in our tests, it missed measured formation enthalpies by 0.05 eV per atom and volumes by 1.5% on average. Its competing phases and elements may have used any of our builds. Put on one zero, their energies agreed within 0.13 meV per atom in nine of ten, but about one magnetic run in fifty ended in another state."}, "notes": ["A learned potential took the relaxation's first steps, and DFT finished it. No distortion of lower symmetry was looked for, except any that an order of spins or orbitals brings, so the crystal may be unstable against one.", "The values with spin–orbit coupling rest on a further run, with no atom moved. All the others leave it out.", "The hull is built from a list of measured and predicted phases of these elements, in the same method. Most of those were relaxed by a learned potential and then loosely by DFT, which in a few left the potential's cell as it was.", "In our tests the cohesive energies of 22 transition metals missed by 0.4 eV per atom on average, and a compound carries its elements' errors in proportion.", "The states at the Fermi level are averaged over about 0.1 eV.", "The formation energy is relative to double hcp La, fcc Au and diamond Ge."], "structure": {"cell": {"a": 4.606, "c": 9.852}, "sites": [["La", "2c", "1/3", "2/3", 0.25], ["Au", "4f", "1/3", "2/3", 0.5884], ["Ge", "2a", 0, 0, 0]], "relaxed_in": "r²SCAN", "before_relaxation": {"source": "a calculated one from the Alexandria database", "space_group": "P6_3/mmc", "cell": {"a": 4.653, "c": 9.846}, "sites": [["La", "2c", "1/3", "2/3", 0.25], ["Au", "4f", "1/3", "2/3", 0.5902], ["Ge", "2a", 0, 0, 0]]}}, "values": {"formation_energy_eV_per_atom": -0.655, "energy_above_hull_meV_per_atom": 126, "cohesive_energy_eV_per_atom": 4.32, "band_gap_eV": 0.0, "states_at_fermi_level_per_eV_per_atom": 0.53, "unenhanced_sommerfeld_coefficient_mJ_per_K2_per_mol_of_atoms": 1.25, "density_g_per_cm3": 11.11, "volume_Å3_per_atom": 22.63, "magnetic_order": "none", "formation_energy_with_spin_orbit_eV_per_atom": -0.662, "band_gap_with_spin_orbit_eV": 0.0, "states_at_fermi_level_with_spin_orbit_per_eV_per_atom": 0.56, "dimensions_of_bonding": 3, "is_polar": false, "nearest_neighbours_Å": {"Au–Ge": 2.8, "La–Au": 3.1}, "neighbours": {"La": "8 Au (6 at 3.10 and 2 at 3.33 Å) and 6 Ge at 3.62 Å", "Au": "3 Ge at 2.80 Å, 4 La (3 at 3.10 and 1 at 3.33 Å) and 4 Au at 3.18 Å", "Ge": "6 Au at 2.80 Å and 6 La at 3.62 Å"}, "lowest_mixture_of_other_formulas": [{"formula": "La3Au4Ge4", "space_group": "C2/m", "share_of_atoms": 0.62, "formation_energy_eV_per_atom": -0.829, "structure_is_from": "Alexandria"}, {"formula": "La14Au51", "space_group": "P-6", "share_of_atoms": 0.319, "formation_energy_eV_per_atom": -0.712, "structure_is_from": "the Materials Project"}, {"formula": "LaAu2Ge2", "space_group": "I4/mmm", "share_of_atoms": 0.061, "formation_energy_eV_per_atom": -0.643, "structure_is_by_analogy": true}], "energy_above_that_mixture_meV_per_atom": 126}, "notes_on_the_results": {"notes": ["Another structure of this formula, one built by analogy in space group Fm-3m, lies 94 meV per atom above the crystal.", "No lower state came from starting with parallel or opposed spins."]}, "run_times": {"relaxation_and_ground_state": ["The learned potential PET-MAD, first guess at the structure, which DFT may not use (8 atoms): 18 s on 4 vCPUs (AMD EPYC).", "r²SCAN single point, 7 runs (8 atoms): from 10 s (256 k-points, light settings) to 29 s (605 k-points) on 4 vCPUs (Intel Xeon), summing to 2.2 min.", "r²SCAN single point, 3 runs (16 atoms, 128 k-points, spin-polarised, light settings): 19 to 34 s each on 16 vCPUs (Intel Xeon), summing to 76 s.", "r²SCAN relaxation (8 atoms, 256 k-points, 5 steps): 26 s on 4 vCPUs (Intel Xeon).", "r²SCAN relaxation (8 atoms, 605 k-points, 4 steps): 14 s on 16 vCPUs (Intel Xeon).", "r²SCAN single point with band energies (8 atoms, 324 k-points, bands at 114 k-points): 37 s on 4 vCPUs (Intel Xeon).", "r²SCAN single point with density of states (8 atoms, 147 k-points, 1,176-point k-mesh for the density of states): 28 s on 4 vCPUs (Intel Xeon).", "r²SCAN+SOC single point with density of states (8 atoms, 147 k-points, 1,176-point k-mesh for the density of states): 26 s on 16 vCPUs (Intel Xeon).", "Together these used 47 vCPU-minutes."]}}